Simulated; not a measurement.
{"formula": "PdGeS", "space_group": "Pca2_1", "property": "Pockels effect", "method": {"name": "r²SCAN perturbation theory for χ⁽²⁾, the Raman tensors, the Born charges and the vibrations at Γ, in a clamped cell at 0 K and at low optical frequency", "program": "The DFT code, with our own scripts for combining those by Veithen, Gonze and Ghosez's formula", "known_error": "The error of these figures isn't known, since our tests against measurement counted no such run."}, "notes": ["A direction in square brackets is a lattice vector's."], "caution": "Some of these results are doubtful; see the notes after them.", "structure": {"cell": {"a": 5.909, "b": 5.969, "c": 5.872}, "sites": [["Pd", "4a", 0.0041, 0.2496, 0], ["Ge", "4a", 0.1089, 0.367, 0.3905], ["S", "4a", 0.1153, 0.8616, 0.1113]], "relaxed_in": "r²SCAN", "starting_structure": "a calculated one, made by putting other elements into a structure from the Materials Project or the Crystallography Open Database and relaxing it with the learned potential PET-OMat"}, "values": {"largest_r_pm_per_V": null, "largest_n3r_pm_per_V": null, "largest_n3r_over_the_permittivity_along_the_field_pm_per_V": null}, "ground_state": {"method": "r²SCAN", "program": "dft", "energy_above_hull_meV_per_atom": 0, "magnetic_order": "none"}, "notes_on_the_results": {"notes": ["This run failed a check, so its figures are only in these notes, as calculated, and aren't given as values. In r²SCAN the gap is only 0.27 eV, under our limit of 0.3 eV, below which a response of third order may be far off.", "The electrons' response keeps r²SCAN's own gap, which is about 0.6 eV on its k-mesh, though a mesh can miss the band edges. The cell is clamped, as above its acoustic resonances, so the part that a piezoelectric strain adds is left out.", "r in pm/V, with its electrons' and its ions' parts in brackets, and x, y and z along a, b and c: r₄₂ = −1.46 (−1.24, −0.23), r₂₃ = −0.43 (−1.35, +0.92), r₃₃ = +0.39 (+0.85, −0.45), r₅₁ = −0.39 (−0.24, −0.15), r₁₃ = +0.22 (−0.23, +0.44), and symmetry gives the rest.", "The largest coefficient for any polarisation of the light and direction of the field is 1.46 pm/V, for light polarised along [011] and a field at θ = 89° from z and φ = 90° from x. The clamped permittivity along that field is 24.5.", "Of that coefficient, taken as positive, the electrons give +1.24 pm/V and the ions +0.22. The ions' largest parts come from the vibrations at 253 cm⁻¹ (+0.23 pm/V, with its kinetic energy 65% on Ge, 21% on Pd and 14% on S), 292 cm⁻¹ (+0.13 pm/V, with 85% on S and 14% on Pd) and 112 cm⁻¹ (−0.09 pm/V, with 49% on Pd and 43% on Ge).", "The electrons' refractive index n at low frequency is 4.822 for light polarised along a, 4.517 along b and 4.718 along c. A field E changes the refractive index n by −n³rE/2.", "The product n³r reaches 144 pm/V, for about the same light and field as r.", "The ratio of n³r to the clamped permittivity along the field reaches 5.87 pm/V, for about the same light and field as r.", "The remaining notes are on the crystal's structure and ground state.", "In r²SCAN, a gap as narrow as this crystal's is often half the real one, or less."]}, "run_times": {"this_property": ["r²SCAN DFPT Raman tensors and χ⁽²⁾ with their ground state (12 atoms, 4×4×4 k-mesh, 1,210-point k-mesh for the density and further k-points of its own for the field's response): 26 min on 16 vCPUs (AMD EPYC).", "r²SCAN DFPT Γ-point phonons, permittivity and Born charges with their ground state (12 atoms, 200 k-points, 648-point k-mesh for the density and further k-points of its own for the field's response): 5.2 min on 16 vCPUs (Intel Xeon).", "Together these used 8.2 vCPU-hours."]}}